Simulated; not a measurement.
{"series": "As on Zn's site in different crystals, at a charge of +1, as a scatterer of heat", "what_changes": "the host, in order of its own conductivity", "about": "These values are gathered from the members' own records, and the series may have further members that aren't given here. A pair of members is compared in the methods that have both. The methods disagree on it if two put it in opposite orders, each by more than any stated margin, and it's otherwise too close to tell if one is within that margin. Signs are counted likewise. A percentage is null where the mean size is within the margin. Agreement between methods doesn't show that they're right.", "quantities": [{"quantity": "the thermal resistivity that 1e20 defects per cm³ add at 300 K, in m K/kW", "methods_and_checks": ["Each value is from VASP's force constants in that method, our T-matrix for one defect, and phono3py's Boltzmann equation, with our own sum over the three lowest branches. HSE06 and PBEsol take part of their force constants from r²SCAN, so the three aren't independent. Scattering by free carriers is left out, and for dopants that give them the measured added resistivity is typically four times r²SCAN's. For other impurities r²SCAN's is typically off by a factor of 1.6, either way. Both missed our pass mark of 1.5. Defects nearly always lower the conductivity, so the tally of signs says little here."], "members": [{"member": "ZnTe", "r²SCAN": 56.8, "HSE06": 64.4, "PBEsol": 61.5}, {"member": "ZnSe", "r²SCAN": 35.2, "HSE06": 41.8, "PBEsol": 31.1}, {"member": "ordered InGaZnO4", "note": "It's rough in PBEsol, for a reason that its own record gives. ", "r²SCAN": 15.3, "HSE06": 18.5, "PBEsol": 25.5}, {"member": "ZnO", "note": "It's rough in PBEsol, for a reason that its own record gives. ", "r²SCAN": 22.2, "HSE06": 22.4, "PBEsol": 38.0}], "agreement": {"all methods": {"on_each_member's_sign": {"agree": 4, "disagree": 0}, "on_each_pair's_order": {"agree": 5, "disagree": 1}}, "HSE06 against r²SCAN": {"on_each_member's_sign": {"agree": 4, "disagree": 0}, "on_each_pair's_order": {"agree": 6, "disagree": 0}, "mean_difference": 4.4, "mean_absolute_difference_as_percent_of_the_mean_size": 13.6, "mean_absolute_difference_in_changes_between_members_as_percent_of_their_mean_size": 18.6}, "PBEsol against r²SCAN": {"on_each_member's_sign": {"agree": 4, "disagree": 0}, "on_each_pair's_order": {"agree": 5, "disagree": 1}, "mean_difference": 6.65, "mean_absolute_difference_as_percent_of_the_mean_size": 26.9, "mean_absolute_difference_in_changes_between_members_as_percent_of_their_mean_size": 47.4}}}, {"quantity": "the fall in the conductivity, as a mean over directions, at 300 K with 1e20 defects per cm³, in per cent", "methods_and_checks": ["Each value is from VASP's force constants in that method, our T-matrix for one defect, and phono3py's Boltzmann equation, with our own sum over the three lowest branches. HSE06 and PBEsol take part of their force constants from r²SCAN, so the three aren't independent. Scattering by free carriers is left out, and for dopants that give them the measured added resistivity is typically four times r²SCAN's. For other impurities r²SCAN's is typically off by a factor of 1.6, either way. Both missed our pass mark of 1.5. Defects nearly always lower the conductivity, so the tally of signs says little here."], "members": [{"member": "ZnTe", "r²SCAN": 50.9, "HSE06": 52.9, "PBEsol": 57.1}, {"member": "ZnSe", "r²SCAN": 39.6, "HSE06": 42.8, "PBEsol": 36.8}, {"member": "ordered InGaZnO4", "note": "It's rough in PBEsol, for a reason that its own record gives. ", "r²SCAN": 27.4, "HSE06": 32.0, "PBEsol": 37.3}, {"member": "ZnO", "note": "It's rough in PBEsol, for a reason that its own record gives. ", "r²SCAN": 50.3, "HSE06": 53.6, "PBEsol": 62.6}], "agreement": {"margin": 1.0, "all methods": {"on_each_member's_sign": {"agree": 4, "disagree": 0}, "on_each_pair's_order": {"agree": 4, "disagree": 0, "too_close_to_tell": 2}}, "HSE06 against r²SCAN": {"on_each_member's_sign": {"agree": 4, "disagree": 0}, "on_each_pair's_order": {"agree": 5, "disagree": 0, "too_close_to_tell": 1}, "mean_difference": 3.28, "mean_absolute_difference_as_percent_of_the_mean_size": 7.8, "mean_absolute_difference_in_changes_between_members_as_percent_of_their_mean_size": 9.7}, "PBEsol against r²SCAN": {"on_each_member's_sign": {"agree": 4, "disagree": 0}, "on_each_pair's_order": {"agree": 4, "disagree": 0, "too_close_to_tell": 2}, "mean_difference": 6.4, "mean_absolute_difference_as_percent_of_the_mean_size": 18.5, "mean_absolute_difference_in_changes_between_members_as_percent_of_their_mean_size": 60.3}}}, {"quantity": "the guest's mean stiffness against being moved alone, as a change in per cent from that of the atom that it replaces", "methods_and_checks": ["Each value is from VASP's force constants in that method, our T-matrix for one defect, and phono3py's Boltzmann equation, with our own sum over the three lowest branches. HSE06 and PBEsol take part of their force constants from r²SCAN, so the three aren't independent. Scattering by free carriers is left out, and for dopants that give them the measured added resistivity is typically four times r²SCAN's. For other impurities r²SCAN's is typically off by a factor of 1.6, either way. Both missed our pass mark of 1.5."], "members": [{"member": "ZnTe", "r²SCAN": 20.0, "HSE06": 32.0, "PBEsol": 18.0}, {"member": "ZnSe", "r²SCAN": 17.0, "HSE06": 28.0, "PBEsol": 17.0}, {"member": "ordered InGaZnO4", "note": "It's rough in PBEsol, for a reason that its own record gives. ", "r²SCAN": 81.0, "HSE06": 98.0, "PBEsol": 41.0}, {"member": "ZnO", "note": "It's rough in PBEsol, for a reason that its own record gives. ", "r²SCAN": 68.0, "HSE06": 84.0, "PBEsol": 32.0}], "agreement": {"margin": 2.0, "all methods": {"on_each_member's_sign": {"agree": 4, "disagree": 0}, "on_each_pair's_order": {"agree": 5, "disagree": 0, "too_close_to_tell": 1}}, "HSE06 against r²SCAN": {"on_each_member's_sign": {"agree": 4, "disagree": 0}, "on_each_pair's_order": {"agree": 6, "disagree": 0}, "mean_difference": 14.0, "mean_absolute_difference_as_percent_of_the_mean_size": 30.1, "mean_absolute_difference_in_changes_between_members_as_percent_of_their_mean_size": 9.2}, "PBEsol against r²SCAN": {"on_each_member's_sign": {"agree": 4, "disagree": 0}, "on_each_pair's_order": {"agree": 5, "disagree": 0, "too_close_to_tell": 1}, "mean_difference": -19.5, "mean_absolute_difference_as_percent_of_the_mean_size": 41.9, "mean_absolute_difference_in_changes_between_members_as_percent_of_their_mean_size": 64.2}}}]}